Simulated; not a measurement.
{"material": "amorphous SiO₂/largely crystalline HfO₂ with an oxide layer of 75% Zr and 25% Sc", "family": "dipole layers between amorphous silica and largely crystalline hafnia", "design": {"dopant": "Zr", "codopant": "Sc", "share": 25}, "added_cations_1e14_per_cm2": {"Sc": 1.81, "Zr": 5.44}, "method": "Learned potentials made this structure. NEP89 quenched the two films, and PET-MAD relaxed them, and then, with every mass set to 25 u, melted the middle of the stack at 5000 K, held it at 3200 K for 4.5 ps, cooled it to 1400 K in 9 ps and then to 100 K, and relaxed it. r²SCAN at 500 eV (PAW, Γ point, dipole correction) then relaxed it for up to 12 steps, towards 0.12 eV/Å. Atoms tagged 0 stayed where the potentials put them, and those tagged 2 moved as one body. The undoped stacks' and crystalline oxides' values were calculated beforehand in the DFT code, with the same PAW files. A threshold shift is the vacuum step of a blank, which is the same stack with a layer of HfO₂, less this stack's.", "check_against_measurements": "This method missed its check: for six elements, differences between mean shifts were 0.32 V off, where 0.25 was allowed and predicting no change gives 0.44. That supports a large change's direction, and not its size. The other quantities are unchecked. Measured with Sc alone, in other stacks: −0.05 V for a whole film of its oxide, with fixed charge taken out (Adachi et al., ECS Transactions 11(4), 157, 2007). No measured shift was compared for Zr.", "limits": "There is no silicon channel, gate metal or fixed charge, and the layer was put at the interface by hand. The potentials have no explicit long-range electrostatics. PET-MAD's energies favour large dipoles more than r²SCAN's do, so it probably exaggerates differences between layers. The slab's free faces can set its gap. The melt's height is fixed by an assumed volume for each oxide, which the added thickness mostly repeats.", "note": "This is one small glass. Its step scatters from glass to glass by 0.6 to 1.2 V, depending on the layer, so only the mean of many is a prediction. A state's shares are as the DFT code divides it among the atoms, and another division would give other shares.", "zero_of_the_shifts": "The blank only adds HfO₂ to HfO₂, which should shift nothing, yet its vacuum step lies 0.26 ± 0.05 V from that of the stack with no layer, for an unknown cause. So the zero of these shifts is unsure by about that much, and those from the blank were mostly more negative than the measured ones. This layer's mean shift is negative from the blank and positive from the stack with no layer, so the calculation doesn't show which way it moves a threshold.", "threshold_shift_of_all_cells_V": {"mean": -0.095, "standard_error": 0.066, "cells": 127, "mean_from_the_stack_with_no_layer": 0.167}, "r2SCAN": {"vacuum_step_hafnia_less_silica_eV": -1.061, "slab_gap_eV": 4.575, "highest_filled_state_shares": {"Si": 0.0, "O": 0.95, "Hf": 0.05, "Zr": 0.0, "Sc": 0.0}, "lowest_empty_state_shares": {"Si": 0.0, "O": 0.39, "Hf": 0.59, "Zr": 0.02, "Sc": 0.01}, "threshold_shift_V": -0.722, "largest_force_left_eV_per_angstrom": 0.065, "dopants": {"Sc": {"effective_coordination_number": 4.04, "oxygen_bond_angstrom": 2.007, "share_of_its_oxygens_on_Si": 0.29, "share_of_its_oxygens_on_Hf": 0.29}, "Zr": {"effective_coordination_number": 4.58, "oxygen_bond_angstrom": 2.031, "share_of_its_oxygens_on_Si": 0.39, "share_of_its_oxygens_on_Hf": 0.43}}, "Si_O_Si_bridges": 43, "oxygens_on_one_Si": 10, "O_O_bonds": 0}, "structure_from_the_learned_potentials": {"cell_angstrom": [10.5, 10.5, 29.0], "elements": "Si Si Si O O Si O Si O O O O O Si O Si O Si O O O Si O O Si O O O O O Si Si Si O Si Si O Si O O O O Si O Si O O O O O Si Si O O O Si Si O O O Si O O Si O O O O O O O O O O Hf O Hf Hf Hf O O Hf O O O O O O Hf Hf O Hf Hf O O Hf Hf O O Hf Hf Hf O O O Hf O Hf O Hf Hf O O O O O Hf O O Hf O O O O O O O O O O Hf O O O O O Hf O O Hf O O O Hf O O Zr O Zr O O O O Zr Zr O O O Zr O Zr O O O O Sc Sc", "tags": "01111111100001010101110111110010001100111110011111000000000100001001011121112222112112211221212212122121211122121112112211112121121122212122222111111111111111111111111", "positions_angstrom": [[6.223, 4.49, 6.507], [5.428, 4.505, 9.26], [9.16, 2.064, 10.646], [3.51, 2.755, 12.144], [10.41, 1.04, 10.734], [2.585, 5.567, 9.706], [1.194, 4.879, 9.182], [0.318, 10.344, 11.814], [3.605, 4.736, 13.911], [4.187, 0.811, 5.856], [7.568, 8.087, 5.958], [6.368, 3.982, 8.035], [7.666, 4.291, 5.759], [5.756, 7.906, 12.838], [9.73, 7.758, 7.439], [4.771, 2.198, 11.302], [4.166, 2.169, 8.05], [7.174, 2.217, 13.114], [9.373, 4.705, 7.693], [8.595, 2.298, 12.186], [4.978, 9.848, 16.165], [3.956, 9.196, 14.992], [4.89, 8.663, 6.311], [0.545, 0.606, 13.19], [8.005, 8.921, 11.566], [6.273, 5.707, 9.889], [7.94, 7.599, 10.603], [7.103, 10.05, 10.777], [3.679, 10.112, 8.15], [10.27, 10.38, 7.167], [7.444, 0.106, 9.29], [9.988, 9.17, 8.18], [6.169, 7.696, 6.767], [6.127, 0.39, 8.332], [6.472, 7.284, 9.963], [2.89, 4.186, 12.577], [9.416, 6.224, 5.41], [9.2, 7.764, 5.904], [9.697, 3.494, 10.095], [2.806, 5.24, 11.313], [7.233, 8.596, 12.941], [0.365, 7.167, 10.883], [1.384, 8.207, 10.157], [8.571, 9.499, 8.858], [10.389, 3.931, 8.706], [5.449, 7.748, 11.208], [8.097, 1.572, 9.542], [5.349, 3.377, 10.386], [2.583, 7.204, 9.644], [5.832, 6.533, 13.705], [9.216, 4.729, 6.063], [3.746, 9.859, 6.53], [6.428, 7.874, 8.39], [5.076, 3.48, 5.901], [2.205, 9.547, 5.989], [0.645, 10.102, 5.833], [0.906, 2.618, 6.164], [0.977, 9.071, 8.801], [0.717, 1.18, 5.362], [3.903, 5.018, 8.91], [3.995, 2.358, 6.43], [5.842, 6.102, 6.468], [2.51, 2.918, 6.038], [4.596, 0.791, 8.813], [4.318, 0.95, 10.375], [0.59, 2.769, 7.784], [10.373, 3.712, 5.487], [1.554, 9.431, 11.258], [10.183, 8.895, 5.138], [9.498, 9.385, 11.891], [5.983, 1.676, 12.176], [1.296, 2.496, 15.29], [9.749, 4.678, 22.04], [7.895, 0.863, 20.187], [7.794, 4.946, 18.344], [2.7, 6.181, 18.082], [1.0, 0.543, 22.333], [6.249, 8.452, 23.43], [2.745, 3.205, 23.432], [6.249, 9.925, 22.04], [8.019, 3.42, 19.772], [9.723, 2.388, 19.834], [6.248, 1.953, 21.847], [1.208, 0.792, 20.164], [4.479, 5.187, 16.29], [4.497, 1.908, 23.805], [0.998, 1.913, 23.805], [4.52, 0.801, 20.172], [6.198, 2.272, 19.696], [9.748, 3.207, 23.432], [2.75, 9.928, 22.046], [9.741, 7.415, 19.704], [6.245, 3.204, 23.431], [9.759, 8.916, 18.211], [0.998, 7.161, 23.805], [9.752, 8.456, 23.434], [4.55, 9.986, 18.556], [2.749, 1.956, 21.846], [3.355, 7.855, 15.626], [4.498, 0.542, 22.331], [4.496, 5.79, 22.325], [8.06, 10.083, 18.589], [6.252, 7.202, 21.843], [4.411, 6.037, 20.141], [7.994, 1.909, 23.803], [1.001, 10.013, 18.571], [7.604, 5.095, 16.161], [2.772, 2.251, 19.684], [7.999, 7.159, 23.798], [0.998, 5.795, 22.329], [6.293, 7.51, 19.777], [0.994, 4.356, 23.858], [0.948, 5.295, 16.232], [4.464, 3.364, 19.947], [2.724, 3.628, 18.061], [4.497, 4.35, 23.853], [1.02, 4.876, 18.323], [1.008, 6.018, 20.095], [9.754, 1.958, 21.848], [2.749, 8.454, 23.432], [2.954, 10.429, 14.761], [1.703, 6.679, 13.792], [9.316, 2.91, 14.966], [8.222, 0.543, 16.648], [7.997, 4.351, 23.854], [7.963, 6.061, 20.156], [9.751, 9.928, 22.045], [6.191, 6.183, 18.278], [9.502, 5.6, 13.72], [6.248, 4.675, 22.04], [2.743, 7.452, 19.714], [9.803, 0.934, 18.528], [4.5, 7.157, 23.798], [2.747, 7.205, 21.845], [9.759, 7.207, 21.846], [6.143, 0.956, 18.135], [7.997, 5.79, 22.327], [0.983, 8.511, 20.01], [2.745, 4.678, 22.043], [7.998, 0.54, 22.332], [4.5, 9.598, 23.857], [7.997, 9.6, 23.857], [1.001, 9.604, 23.862], [4.46, 4.846, 18.408], [6.736, 3.658, 13.678], [4.712, 8.893, 13.582], [9.932, 1.683, 16.53], [6.348, 8.969, 18.299], [0.474, 6.001, 12.54], [7.248, 1.118, 14.268], [6.161, 3.649, 18.122], [0.956, 3.374, 19.827], [1.254, 3.997, 12.757], [6.238, 0.934, 15.975], [5.94, 4.988, 14.899], [9.834, 3.426, 17.691], [8.068, 8.583, 20.054], [0.963, 0.388, 16.694], [2.695, 6.011, 15.467], [9.648, 5.979, 18.195], [2.793, 1.439, 16.011], [4.726, 2.174, 15.752], [2.761, 8.98, 18.262], [3.077, 1.006, 18.059], [4.511, 8.564, 20.01], [9.517, 4.853, 15.526], [0.211, 2.466, 13.601]]}, "structure_after_r2SCAN": {"cell_angstrom": [10.5, 10.5, 29.0], "elements": "Si Si Si O O Si O Si O O O O O Si O Si O Si O O O Si O O Si O O O O O Si Si Si O Si Si O Si O O O O Si O Si O O O O O Si Si O O O Si Si O O O Si O O Si O O O O O O O O O O Hf O Hf Hf Hf O O Hf O O O O O O Hf Hf O Hf Hf O O Hf Hf O O Hf Hf Hf O O O Hf O Hf O Hf Hf O O O O O Hf O O Hf O O O O O O O O O O Hf O O O O O Hf O O Hf O O O Hf O O Zr O Zr O O O O Zr Zr O O O Zr O Zr O O O O Sc Sc", "tags": "01111111100001010101110111110010001100111110011111000000000100001001011121112222112112211221212212122121211122121112112211112121121122212122222111111111111111111111111", "positions_angstrom": [[6.223, 4.49, 6.507], [5.412, 4.501, 9.246], [9.173, 2.034, 10.594], [3.456, 2.718, 12.107], [10.409, 0.996, 10.7], [2.6, 5.567, 9.648], [1.196, 4.881, 9.154], [0.313, 10.306, 11.794], [3.581, 4.708, 13.828], [4.187, 0.811, 5.856], [7.568, 8.087, 5.958], [6.368, 3.982, 8.035], [7.666, 4.291, 5.759], [5.739, 7.884, 12.766], [9.73, 7.758, 7.439], [4.73, 2.181, 11.276], [4.166, 2.169, 8.05], [7.169, 2.185, 13.03], [9.373, 4.705, 7.693], [8.58, 2.266, 12.11], [4.954, 9.769, 16.025], [3.91, 9.146, 14.868], [4.89, 8.663, 6.311], [0.532, 0.579, 13.162], [8.0, 8.912, 11.548], [6.271, 5.687, 9.892], [7.936, 7.59, 10.586], [7.128, 10.071, 10.773], [3.679, 10.112, 8.15], [10.27, 10.38, 7.167], [7.448, 0.109, 9.278], [9.988, 9.17, 8.18], [6.169, 7.696, 6.767], [6.127, 0.39, 8.332], [6.476, 7.264, 9.94], [2.868, 4.182, 12.488], [9.416, 6.224, 5.41], [9.2, 7.764, 5.904], [9.724, 3.475, 10.094], [2.88, 5.22, 11.229], [7.213, 8.574, 12.91], [0.35, 7.149, 10.815], [1.39, 8.19, 10.135], [8.571, 9.499, 8.858], [10.389, 3.931, 8.706], [5.439, 7.761, 11.139], [8.115, 1.576, 9.476], [5.296, 3.367, 10.36], [2.59, 7.202, 9.602], [5.805, 6.505, 13.609], [9.216, 4.729, 6.063], [3.746, 9.859, 6.53], [6.428, 7.874, 8.39], [5.076, 3.48, 5.901], [2.205, 9.547, 5.989], [0.645, 10.102, 5.833], [0.906, 2.618, 6.164], [0.977, 9.071, 8.801], [0.717, 1.18, 5.362], [3.911, 5.029, 8.828], [3.995, 2.358, 6.43], [5.842, 6.102, 6.468], [2.51, 2.918, 6.038], [4.596, 0.791, 8.813], [4.28, 0.925, 10.364], [0.59, 2.769, 7.784], [10.373, 3.712, 5.487], [1.556, 9.397, 11.252], [10.183, 8.895, 5.138], [9.497, 9.349, 11.883], [5.954, 1.65, 12.123], [1.305, 2.459, 15.141], [9.733, 4.567, 21.856], [7.88, 0.751, 20.006], [7.772, 4.83, 18.202], [2.679, 6.074, 17.9], [0.984, 0.432, 22.149], [6.233, 8.341, 23.246], [2.729, 3.094, 23.249], [6.233, 9.815, 21.857], [8.006, 3.306, 19.62], [9.711, 2.27, 19.651], [6.232, 1.842, 21.664], [1.192, 0.681, 19.98], [4.47, 5.11, 16.172], [4.481, 1.798, 23.622], [0.983, 1.803, 23.622], [4.515, 0.687, 19.998], [6.189, 2.157, 19.53], [9.732, 3.096, 23.249], [2.734, 9.817, 21.863], [9.727, 7.299, 19.514], [6.23, 3.093, 23.248], [9.746, 8.792, 18.02], [0.983, 7.051, 23.622], [9.736, 8.345, 23.25], [4.536, 9.875, 18.384], [2.733, 1.845, 21.663], [3.326, 7.803, 15.504], [4.482, 0.431, 22.148], [4.48, 5.679, 22.142], [8.051, 9.964, 18.414], [6.236, 7.091, 21.66], [4.379, 5.929, 19.967], [7.978, 1.798, 23.62], [0.975, 9.899, 18.394], [7.575, 5.014, 16.05], [2.757, 2.138, 19.513], [7.984, 7.048, 23.615], [0.982, 5.684, 22.146], [6.278, 7.411, 19.6], [0.979, 4.245, 23.675], [0.944, 5.18, 16.093], [4.448, 3.248, 19.772], [2.704, 3.505, 17.881], [4.481, 4.239, 23.67], [1.01, 4.753, 18.164], [0.987, 5.911, 19.912], [9.739, 1.847, 21.665], [2.733, 8.343, 23.248], [2.909, 10.375, 14.631], [1.673, 6.62, 13.706], [9.315, 2.867, 14.843], [8.213, 0.416, 16.486], [7.981, 4.24, 23.671], [7.959, 5.958, 19.981], [9.735, 9.817, 21.862], [6.168, 6.067, 18.129], [9.443, 5.566, 13.653], [6.232, 4.564, 21.856], [2.725, 7.35, 19.534], [9.786, 0.806, 18.353], [4.484, 7.046, 23.615], [2.731, 7.094, 21.662], [9.743, 7.097, 21.663], [6.138, 0.847, 17.964], [7.981, 5.679, 22.144], [0.957, 8.405, 19.833], [2.73, 4.567, 21.86], [7.982, 0.429, 22.149], [4.485, 9.488, 23.673], [7.981, 9.489, 23.674], [0.985, 9.493, 23.679], [4.448, 4.73, 18.254], [6.745, 3.63, 13.579], [4.67, 8.866, 13.462], [9.9, 1.569, 16.35], [6.337, 8.857, 18.121], [0.402, 5.992, 12.481], [7.284, 1.071, 14.16], [6.151, 3.529, 17.956], [0.944, 3.26, 19.666], [1.228, 4.011, 12.63], [6.228, 0.849, 15.83], [5.935, 4.95, 14.793], [9.813, 3.303, 17.547], [8.062, 8.476, 19.876], [0.954, 0.318, 16.531], [2.683, 5.95, 15.379], [9.626, 5.862, 17.997], [2.781, 1.393, 15.872], [4.722, 2.086, 15.596], [2.74, 8.878, 18.098], [3.084, 0.903, 17.894], [4.495, 8.454, 19.829], [9.499, 4.808, 15.451], [0.21, 2.46, 13.479]]}, "run_times": ["melt and quench of 2 cells with the learned potential PET-MAD, 64 runs (167 atoms): 2,352 to 5,204 s each on 4 vCPUs (AMD EPYC, Intel Xeon).", "r²SCAN relaxation, 128 runs (167 atoms): 99 to 1,208 s each on 16 vCPUs (AMD EPYC, Intel Xeon).", "HSE06 single point, 4 runs (167 atoms): 460 to 646 s each on 16 vCPUs (AMD EPYC)."]}